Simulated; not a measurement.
{"material": "amorphous SiO₂/largely crystalline HfO₂ with an oxide layer of 75% Sc and 25% Ti", "family": "dipole layers between amorphous silica and largely crystalline hafnia", "design": {"dopant": "Ti", "codopant": "Sc", "share": 75}, "added_cations_1e14_per_cm2": {"Sc": 5.44, "Ti": 1.81}, "method": "Learned potentials made this structure. NEP89 quenched the two films, and PET-MAD relaxed them, and then, with every mass set to 25 u, melted the middle of the stack at 5000 K, held it at 3200 K for 4.5 ps, cooled it to 1400 K in 9 ps and then to 100 K, and relaxed it. r²SCAN at 500 eV (PAW, Γ point, dipole correction) then relaxed it for up to 12 steps, towards 0.12 eV/Å. Atoms tagged 0 stayed where the potentials put them, and those tagged 2 moved as one body. The undoped stacks' and crystalline oxides' values were calculated beforehand in the DFT code, with the same PAW files. A threshold shift is the vacuum step of a blank, which is the same stack with a layer of HfO₂, less this stack's.", "check_against_measurements": "This method missed its check: for six elements, differences between mean shifts were 0.32 V off, where 0.25 was allowed and predicting no change gives 0.44. That supports a large change's direction, and not its size. The other quantities are unchecked. Measured with Sc alone, in other stacks: −0.05 V for a whole film of its oxide, with fixed charge taken out (Adachi et al., ECS Transactions 11(4), 157, 2007). Measured with Ti alone, in other stacks: about +0.25 V for 1 nm of its oxide (Maeng et al., Applied Physics Letters 96, 082905, 2010).", "limits": "There is no silicon channel, gate metal or fixed charge, and the layer was put at the interface by hand. The potentials have no explicit long-range electrostatics. PET-MAD's energies favour large dipoles more than r²SCAN's do, so it probably exaggerates differences between layers. The slab's free faces can set its gap. The melt's height is fixed by an assumed volume for each oxide, which the added thickness mostly repeats.", "note": "This is one small glass. Its step scatters from glass to glass by 0.6 to 1.2 V, depending on the layer, so only the mean of many is a prediction. A state's shares are as the DFT code divides it among the atoms, and another division would give other shares.", "zero_of_the_shifts": "The blank only adds HfO₂ to HfO₂, which should shift nothing, yet its vacuum step lies 0.26 ± 0.05 V from that of the stack with no layer, for an unknown cause. So the zero of these shifts is unsure by about that much, and those from the blank were mostly more negative than the measured ones. This layer's mean shift is negative from the blank and positive from the stack with no layer, so the calculation doesn't show which way it moves a threshold.", "threshold_shift_of_all_cells_V": {"mean": -0.134, "standard_error": 0.06, "cells": 128, "mean_from_the_stack_with_no_layer": 0.131}, "r2SCAN": {"vacuum_step_hafnia_less_silica_eV": -0.654, "slab_gap_eV": 2.877, "highest_filled_state_shares": {"O": 0.92, "Si": 0.08, "Hf": 0.0, "Ti": 0.0, "Sc": 0.0}, "lowest_empty_state_shares": {"O": 0.22, "Si": 0.0, "Hf": 0.05, "Ti": 0.67, "Sc": 0.05}, "threshold_shift_V": -0.715, "largest_force_left_eV_per_angstrom": 0.108, "dopants": {"Sc": {"effective_coordination_number": 4.54, "oxygen_bond_angstrom": 2.054, "share_of_its_oxygens_on_Si": 0.29, "share_of_its_oxygens_on_Hf": 0.67}, "Ti": {"effective_coordination_number": 4.7, "oxygen_bond_angstrom": 1.893, "share_of_its_oxygens_on_Si": 0.27, "share_of_its_oxygens_on_Hf": 0.82}}, "Si_O_Si_bridges": 40, "oxygens_on_one_Si": 15, "O_O_bonds": 0}, "structure_from_the_learned_potentials": {"cell_angstrom": [10.5, 10.5, 29.0], "elements": "O O Si O O O O Si Si O O Si O O O Si O O Si Si Si O O Si O O O Si O O Si Si O O O O O Si Si O O O Si Si O O Si O O Si O O O O O O O O O Si O Si Si O O O O Si Si O O Si Hf O O O Hf Hf O O O Hf O Hf O Hf Hf O O Hf Hf O O O O Hf O O O O Hf Hf O Hf Hf O O O O O O O O O Hf Hf Hf Hf O O O O O Hf O O Hf O O O O Hf O O O Hf Hf O O O Hf O O O O O Ti O O O O Sc Sc O Ti O O O O Sc O Sc O Sc Sc", "tags": "100010111010110001101101111100110011101101010001000101011110010100001000112212121111212222222122211212122112112211121222122111111112122211221221111111111111111111111", "positions_angstrom": [[9.462, 2.717, 10.499], [0.514, 7.755, 8.126], [7.578, 5.099, 6.164], [5.448, 2.96, 7.518], [0.062, 0.452, 11.344], [6.96, 9.418, 5.947], [8.04, 6.109, 13.977], [7.961, 2.539, 11.124], [2.564, 0.602, 9.499], [1.35, 4.02, 5.58], [2.241, 1.872, 16.191], [0.034, 3.964, 6.564], [1.271, 1.624, 9.382], [0.762, 9.47, 15.976], [3.249, 5.728, 5.81], [6.077, 6.374, 8.418], [7.47, 6.648, 5.59], [10.219, 5.824, 10.122], [10.323, 1.408, 10.066], [3.808, 7.034, 6.574], [5.377, 3.726, 11.165], [7.906, 2.772, 12.713], [5.039, 7.69, 5.746], [9.068, 7.18, 14.771], [1.248, 7.174, 11.65], [7.968, 9.013, 9.936], [6.867, 3.591, 10.555], [5.379, 6.611, 11.379], [6.71, 7.757, 7.851], [0.316, 5.029, 7.756], [7.553, 10.415, 9.551], [3.809, 1.411, 16.207], [4.504, 6.445, 7.948], [2.979, 3.756, 7.651], [9.959, 1.346, 17.732], [1.764, 1.982, 12.699], [4.893, 2.706, 12.335], [4.164, 3.02, 8.475], [0.441, 5.712, 11.598], [7.773, 8.093, 15.283], [4.05, 3.232, 5.327], [2.138, 6.304, 9.261], [5.555, 2.891, 5.912], [1.049, 8.826, 14.505], [9.461, 0.794, 8.758], [3.743, 1.508, 8.884], [9.966, 0.881, 7.229], [7.456, 1.067, 10.681], [0.534, 10.145, 6.916], [2.902, 4.169, 6.06], [2.411, 9.718, 8.656], [6.192, 6.368, 10.018], [6.595, 4.036, 5.4], [6.063, 7.427, 12.564], [0.008, 2.388, 6.952], [5.1, 5.776, 15.081], [2.663, 0.161, 11.057], [3.901, 7.201, 11.062], [1.448, 9.918, 13.376], [0.559, 6.25, 8.767], [9.084, 4.483, 5.999], [1.497, 0.489, 12.188], [1.488, 8.949, 7.57], [4.394, 3.796, 9.878], [8.576, 0.774, 6.419], [6.12, 1.372, 5.737], [6.996, 5.216, 7.7], [7.029, 0.372, 6.673], [2.5, 6.504, 10.816], [2.605, 8.134, 6.684], [6.599, 0.377, 8.298], [6.583, 7.89, 6.227], [1.348, 9.041, 17.795], [5.351, 9.404, 19.261], [6.537, 5.564, 23.664], [1.618, 0.316, 21.858], [4.683, 3.503, 19.569], [2.729, 9.063, 22.14], [8.341, 4.008, 17.931], [9.395, 3.815, 21.66], [8.166, 7.082, 18.022], [4.357, 7.417, 19.434], [9.996, 6.12, 15.571], [1.825, 2.32, 18.18], [4.095, 2.066, 23.629], [0.91, 4.712, 15.654], [0.143, 0.313, 23.246], [4.148, 0.317, 21.664], [9.344, 2.066, 23.62], [2.732, 2.066, 22.149], [7.979, 5.564, 22.137], [9.342, 5.569, 23.616], [6.539, 9.059, 23.665], [3.034, 2.15, 20.07], [1.286, 2.064, 23.673], [5.394, 0.31, 23.25], [4.146, 3.813, 21.665], [2.955, 8.957, 20.075], [3.229, 8.32, 17.652], [6.864, 3.812, 21.858], [3.771, 7.312, 16.006], [5.392, 7.311, 23.243], [8.177, 5.548, 20.058], [5.393, 3.812, 23.25], [7.981, 2.063, 22.142], [0.216, 5.5, 19.734], [0.704, 7.115, 18.009], [1.615, 3.814, 21.859], [3.993, 1.457, 17.839], [8.068, 9.226, 20.03], [9.393, 7.313, 21.653], [6.865, 0.312, 21.855], [2.852, 6.043, 19.827], [5.306, 8.286, 15.062], [10.098, 0.66, 19.62], [0.14, 3.814, 23.248], [6.451, 9.865, 15.758], [2.729, 5.566, 22.143], [1.285, 5.566, 23.667], [9.397, 0.318, 21.658], [5.696, 3.927, 17.803], [4.143, 7.311, 21.659], [6.538, 2.06, 23.669], [6.929, 0.225, 19.314], [8.313, 1.744, 19.931], [10.443, 9.144, 19.254], [3.806, 0.268, 19.56], [5.57, 1.664, 19.818], [0.73, 4.051, 17.604], [2.422, 4.356, 14.444], [0.503, 2.411, 19.838], [0.14, 7.313, 23.24], [5.195, 6.71, 17.64], [1.612, 7.314, 21.848], [4.095, 9.062, 23.615], [7.979, 9.063, 22.135], [6.933, 5.53, 18.405], [5.467, 5.505, 19.863], [6.863, 7.313, 21.848], [1.287, 9.061, 23.665], [9.498, 7.273, 19.423], [9.344, 9.064, 23.61], [4.093, 5.566, 23.62], [3.137, 3.95, 18.291], [1.796, 0.324, 18.706], [10.036, 3.301, 15.264], [6.319, 6.94, 14.307], [5.115, 5.114, 11.985], [10.132, 8.136, 14.011], [7.195, 0.366, 17.338], [4.5, 0.037, 15.756], [8.694, 2.529, 16.68], [9.539, 3.855, 19.57], [4.61, 2.611, 15.391], [1.637, 5.567, 18.551], [2.057, 4.975, 11.454], [2.597, 5.72, 16.647], [10.196, 5.001, 12.767], [6.949, 0.513, 14.36], [2.883, 3.517, 12.814], [7.393, 3.31, 15.216], [8.768, 4.128, 13.969], [2.294, 7.808, 14.754], [6.237, 2.271, 14.037], [4.321, 4.359, 16.458]]}, "structure_after_r2SCAN": {"cell_angstrom": [10.5, 10.5, 29.0], "elements": "O O Si O O O O Si Si O O Si O O O Si O O Si Si Si O O Si O O O Si O O Si Si O O O O O Si Si O O O Si Si O O Si O O Si O O O O O O O O O Si O Si Si O O O O Si Si O O Si Hf O O O Hf Hf O O O Hf O Hf O Hf Hf O O Hf Hf O O O O Hf O O O O Hf Hf O Hf Hf O O O O O O O O O Hf Hf Hf Hf O O O O O Hf O O Hf O O O O Hf O O O Hf Hf O O O Hf O O O O O Ti O O O O Sc Sc O Ti O O O O Sc O Sc O Sc Sc", "tags": "100010111010110001101101111100110011101101010001000101011110010100001000112212121111212222222122211212122112112211121222122111111112122211221221111111111111111111111", "positions_angstrom": [[9.475, 2.798, 10.416], [0.514, 7.755, 8.126], [7.578, 5.099, 6.164], [5.448, 2.96, 7.518], [0.072, 0.58, 11.354], [6.96, 9.418, 5.947], [8.13, 6.311, 14.078], [7.987, 2.596, 11.073], [2.555, 0.612, 9.484], [1.35, 4.02, 5.58], [2.339, 2.13, 16.15], [0.034, 3.964, 6.564], [1.263, 1.629, 9.318], [0.791, 9.725, 15.972], [3.249, 5.728, 5.81], [6.077, 6.374, 8.418], [7.47, 6.648, 5.59], [10.238, 5.855, 10.134], [10.33, 1.471, 10.04], [3.808, 7.034, 6.574], [5.397, 3.735, 11.125], [7.934, 2.908, 12.648], [5.039, 7.69, 5.746], [9.164, 7.421, 14.805], [1.29, 7.285, 11.576], [8.058, 9.04, 9.867], [6.86, 3.586, 10.46], [5.415, 6.625, 11.368], [6.71, 7.757, 7.851], [0.316, 5.029, 7.756], [7.626, 10.448, 9.522], [3.918, 1.717, 16.129], [4.504, 6.445, 7.948], [2.979, 3.756, 7.651], [10.07, 1.655, 17.705], [1.814, 2.175, 12.588], [4.944, 2.714, 12.294], [4.164, 3.02, 8.475], [0.474, 5.832, 11.608], [7.876, 8.357, 15.282], [4.05, 3.232, 5.327], [2.151, 6.307, 9.231], [5.555, 2.891, 5.912], [1.101, 9.068, 14.516], [9.461, 0.794, 8.758], [3.743, 1.508, 8.884], [9.966, 0.881, 7.229], [7.54, 1.092, 10.669], [0.534, 10.145, 6.916], [2.902, 4.169, 6.06], [2.411, 9.718, 8.656], [6.221, 6.353, 10.009], [6.595, 4.036, 5.4], [6.126, 7.476, 12.505], [0.008, 2.388, 6.952], [5.196, 6.059, 15.048], [2.657, 0.225, 11.047], [3.946, 7.218, 11.025], [1.498, 10.169, 13.406], [0.559, 6.25, 8.767], [9.084, 4.483, 5.999], [1.522, 0.66, 12.168], [1.488, 8.949, 7.57], [4.382, 3.818, 9.865], [8.576, 0.774, 6.419], [6.12, 1.372, 5.737], [6.996, 5.216, 7.7], [7.029, 0.372, 6.673], [2.528, 6.556, 10.776], [2.605, 8.134, 6.684], [6.599, 0.377, 8.298], [6.583, 7.89, 6.227], [1.509, 9.387, 17.761], [5.548, 9.795, 19.156], [6.733, 5.951, 23.592], [1.814, 0.703, 21.786], [4.86, 3.892, 19.507], [2.925, 9.45, 22.068], [8.469, 4.327, 17.872], [9.591, 4.202, 21.588], [8.358, 7.454, 17.962], [4.552, 7.802, 19.365], [10.122, 6.447, 15.662], [1.986, 2.663, 18.144], [4.291, 2.453, 23.557], [0.955, 4.978, 15.638], [0.339, 0.7, 23.174], [4.344, 0.704, 21.592], [9.54, 2.453, 23.548], [2.928, 2.453, 22.077], [8.175, 5.951, 22.065], [9.538, 5.956, 23.544], [6.735, 9.446, 23.593], [3.225, 2.522, 19.995], [1.482, 2.451, 23.601], [5.59, 0.698, 23.178], [4.342, 4.2, 21.593], [3.162, 9.332, 20.004], [3.386, 8.678, 17.582], [7.061, 4.199, 21.786], [3.887, 7.622, 15.966], [5.588, 7.698, 23.171], [8.374, 5.913, 19.975], [5.589, 4.199, 23.178], [8.177, 2.45, 22.07], [0.411, 5.84, 19.697], [0.886, 7.461, 17.982], [1.812, 4.201, 21.787], [4.159, 1.814, 17.746], [8.272, 9.653, 19.943], [9.589, 7.7, 21.581], [7.061, 0.7, 21.783], [3.054, 6.415, 19.747], [5.411, 8.58, 14.972], [10.273, 0.99, 19.578], [0.336, 4.201, 23.176], [6.609, 10.105, 15.753], [2.925, 5.953, 22.071], [1.481, 5.954, 23.595], [9.593, 0.705, 21.586], [5.836, 4.308, 17.721], [4.339, 7.698, 21.587], [6.734, 2.447, 23.597], [7.112, 0.634, 19.245], [8.492, 2.141, 19.88], [10.657, 9.475, 19.252], [3.994, 0.645, 19.49], [5.748, 2.061, 19.735], [0.867, 4.377, 17.594], [2.419, 4.597, 14.388], [0.682, 2.748, 19.786], [0.336, 7.7, 23.168], [5.388, 7.119, 17.57], [1.808, 7.701, 21.776], [4.291, 9.449, 23.543], [8.175, 9.45, 22.063], [7.117, 5.899, 18.329], [5.671, 5.891, 19.792], [7.059, 7.7, 21.776], [1.483, 9.448, 23.593], [9.695, 7.618, 19.367], [9.54, 9.452, 23.538], [4.29, 5.954, 23.548], [3.297, 4.293, 18.235], [1.976, 0.67, 18.656], [10.044, 3.596, 15.291], [6.414, 7.193, 14.288], [5.145, 5.122, 11.967], [10.214, 8.35, 13.988], [7.349, 0.786, 17.249], [4.692, 0.385, 15.674], [8.69, 2.741, 16.689], [9.714, 4.188, 19.484], [4.64, 2.926, 15.252], [1.81, 5.914, 18.504], [2.068, 5.068, 11.469], [2.733, 6.021, 16.574], [10.225, 5.208, 12.821], [7.136, 0.643, 14.304], [2.978, 3.666, 12.849], [7.414, 3.436, 15.159], [8.772, 4.282, 13.942], [2.386, 8.103, 14.746], [6.287, 2.353, 13.989], [4.423, 4.639, 16.397]]}, "run_times": ["melt and quench of 2 cells with the learned potential PET-MAD, 64 runs (165 atoms): 2,443 to 5,454 s each on 4 vCPUs (AMD EPYC, Intel Xeon).", "r²SCAN relaxation, 128 runs (165 atoms): 82 to 1,142 s each on 16 vCPUs (AMD EPYC, Intel Xeon).", "HSE06 single point, 4 runs (165 atoms): 401 to 666 s each on 16 vCPUs (AMD EPYC)."]}